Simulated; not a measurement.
{"formula": "K3AgSe2", "space_group": "R-3c", "property": "effective masses", "method": {"name": "r²SCAN+rVV10 without spin–orbit coupling or phonons, as the bare bands' conductivity masses, averaged over each edge's carriers at 300 K", "program": "The DFT code and BoltzTraP2 26.3.1", "known_error": "We have no test on bands as narrow as its holes', whose masses depend strongly on the functional, and whose real carriers often hop as small polarons, while in our tests the electrons' masses of 12 semiconductors were 8% off HSE06's."}, "notes": ["A carrier's mass is the harmonic mean over directions.", "The distance to the next band is the least at one k-point, among the states within 0.1 eV of the edge.", "Coordinates of k are in the reciprocal axes of the conventional cell.", "The remaining notes are on the crystal's structure and ground state.", "r²SCAN+rVV10 puts Cu's and Ag's filled d levels too high, so such a compound's gap is typically 0.6 to 1.1 eV too narrow, and can close."], "structure": {"cell": {"a": 8.773, "c": 18.545}, "sites": [["K", "18e", 0.2819, 0, 0.25], ["Ag", "6b", 0, 0, 0], ["Se", "12c", 0, 0, 0.1321]], "relaxed_in": "r²SCAN+rVV10", "starting_structure": "a calculated one, made by putting other elements into a structure from the Materials Project or the Crystallography Open Database and relaxing it with the learned potential PET-OMat"}, "values": {"electron_mass_mₑ": 0.38, "electron_masses_by_direction_mₑ": {"in the ab plane": 0.54, "along c": 0.23}, "electron_density_of_states_mass_mₑ": 0.4, "effective_density_of_conduction_states_at_300_K_per_cm3": 6.3e+18, "conduction_bottom_at": "Γ", "distance_to_the_next_conduction_band_eV": 1.12, "hole_mass_mₑ": 5.1, "hole_masses_by_direction_mₑ": {"in the ab plane": 9.9, "along c": 2.6}, "hole_density_of_states_mass_mₑ": 10, "effective_density_of_valence_states_at_300_K_per_cm3": 7.9e+20, "valence_top_at": "zone-boundary point k = (0, 0.5, 1)", "distance_to_the_next_valence_band_eV": 0.0}, "ground_state": {"method": "r²SCAN+rVV10", "program": "dft", "energy_above_hull_meV_per_atom": 7, "magnetic_order": "none"}, "run_times": {"this_property": ["r²SCAN+rVV10 single point with band energies (12 atoms, 3×3×3 k-mesh, bands at 26 k-points): 12 s on 4 vCPUs (AMD EPYC).", "r²SCAN+rVV10 single point with band energies, 5 runs (12 atoms, 3×3×3 k-mesh): from 8 s (bands at 34 k-points) to 24 s (bands at 320 k-points) on 16 vCPUs (AMD EPYC), summing to 77 s.", "BoltzTraP2, band interpolation and Boltzmann transport (12 atoms, 6 bands, 351 irreducible k-points): 14 s on 4 vCPUs (AMD EPYC).", "Together these used 22 vCPU-minutes."]}}